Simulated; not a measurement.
{"formula": "BaCoZn2Ga", "space_group": "P4/mmm", "property": "magnetic ground state among collinear orders", "method": {"name": "r²SCAN", "program": "dft", "known_error": "On metals of V to Ni other than oxides and halides in our tests, it told rightly whether a magnet has a net moment or is an antiferromagnet in 82 of 96, made strong magnets' net moments 14% too large on average, and gave moments to 13 of 22 that have no magnetic order. Its competing phases and elements may have used any of our builds. Put on one zero, their energies agreed within 0.13 meV per atom in nine of ten, but about one magnetic run in fifty ended in another state."}, "notes": ["The moments are spins alone, and a site's is that within a sphere whose radius is about 0.4 of its atom's shortest bond.", "r²SCAN puts the magnetic metals Cr, Fe and Co too low in energy beside many of their compounds, so one that has been made can seem unstable, most of all where that element is among its competing phases.", "Plain r²SCAN's moments in the antiferromagnetic metals that we tested were about right where the measured ones are large, but 1 to 2 μB too high where those are about 2 μB or less. Plain r²SCAN also gives moments, small or large, to many metals that have no magnetic order."], "caution": "Some of these results are doubtful; see the notes after them.", "structure": {"cell": {"a": 4.771, "c": 4.61}, "sites": [["Ba", "1a", 0, 0, 0], ["Co", "1d", 0.5, 0.5, 0.5], ["Zn", "2e", 0, 0.5, 0.5], ["Ga", "1c", 0.5, 0.5, 0]], "relaxed_in": "r²SCAN", "starting_structure": "a calculated one from the Alexandria database"}, "values": {"magnetic_order": "antiferromagnetic", "kind_of_order_is_decided_in_this_method": true, "net_moment_μB_per_formula_unit": 0.0, "site_moments_μB": {"Co": [0.95, -0.95]}, "list_of_orders": [{"order": "the ground state's order (spins opposed in all of the Co–Co pairs at 4.59 Å and all at 4.76 Å)", "energy_meV_per_magnetic_atom": -23}, {"order": "spins opposed in none of the Co–Co pairs at 4.59 Å and all at 4.76 Å (0.4 μB on Co)", "energy_meV_per_magnetic_atom": -2.0}, {"order": "spins opposed in all of the Co–Co pairs at 4.59 Å and half at 4.76 Å (0.4 μB on Co)", "energy_meV_per_magnetic_atom": -1.0}, {"order": "no moments", "energy_meV_per_magnetic_atom": 0}]}, "ground_state": {"method": "r²SCAN", "program": "dft", "energy_above_hull_meV_per_atom": 95}, "notes_on_the_results": {"notes": ["By their coarse meshes of k-points, the list's energies can be several meV off.", "Spins are opposed in all of the Co–Co pairs at 4.61 Å and in all at 4.77 Å. The spins form alternating (111) layers, 2.7 Å apart. Only some starts reach its moments, and DFT often gives such a metal moments that the real one lacks, so this one's may not be real.", "This is the lowest state found from nine collinear starts. The list's distances and energies, per Co, are from rougher runs with fewer k-points, on the structure relaxed from parallel spins. With the two compared states relaxed and with the full k-points, this state lies 26 meV per Co below the state without moments."]}}